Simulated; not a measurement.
{"material": "amorphous AlNbO₄ on monolayer WSe₂", "family": "amorphous insulators on monolayer channels", "design": {"channel": "WSe2", "host": "Nb", "guest": "Al", "share": 0.5, "nitrogen": 0}, "what": "band alignment of amorphous AlNbO₄ and monolayer WSe₂, as the mean of 14 stacks", "method": "A stack is periodic, with one perfect trigonal prismatic sheet of 12 formula units between the two faces of a film of the insulator. The film was melted and quenched alone by the learned potential PET-MAD, with every mass set to 25 u, and four hydrogens on each face, which extra anions balance (two H₂O in an oxide). Restraints kept it within 21 Å, the anions apart, and each hydrogen on an anion near its face. That potential, with D3's dispersion, laid the sheet on the film and set the stack's height. Then r²SCAN+rVV10 relaxed its atoms for up to about eight steps at Γ, and r²SCAN at one other k-point lined up the sheet and the film's middle by the potentials at their atoms. The insulator's edges are medians over 6 cells of the glass alone, which PET-MAD quenched and r²SCAN relaxed. They are from PBE0 with 1/ε∞ of exact exchange, in one snapshot of PET-MAD's zero-point and 300 K vibrations. The sheet is cut from the 2H crystal, as r²SCAN+rVV10 relaxes that. Its edges are the free sheet's in HSE06, each moved as spin–orbit coupling moves r²SCAN's. The code is our DFT code, but for the crystal, the spin–orbit shifts and the glass's ε∞, which are VASP's. VASP is version 6.6.1, in our patched build r9 for the channel, and our patched build r10 for the permittivity. Stacks and cells of the glass are tested by their structures, with limits of our own, and those that fail are left out of the means. A stack fails if its film flew apart in the melt, if its film is polarised, if it holds a molecule of N₂, or if it partly crystallised. A cell of the glass fails for either of the last two reasons, and also counts as partly crystallised if neighbouring cations' bond-order vectors q₆ overlap by over 0.5 on average. One with a bond between two anions is also run in r²SCAN on 2×2×2 k-points, and fails unless it has a gap of at least 0.5 eV there. Any that fail several tests are counted under only one. The method's own check against measurements was made without these tests. A film counts as polarised if its ions' formal charges, such as −2 for O, add up to a dipole of over 15 e Å, or if its potential varies by over 1 eV with depth. That potential is r²SCAN's at the atoms, less the bulk glass's, averaged over each of six layers 3 Å deep, and without the part that the two surfaces share in the median of this design's films. In 3 of the 6 cells of the glass that count, the conduction edge passes over a different number of empty levels in the snapshot than at rest, so its shift with the vibrations is partly a change of level. PET-MAD gives forces in two ways, as the gradient of its energy and by a quicker direct prediction, which needn't agree with it. The glass alone was quenched with the gradient. The stacks, and the glasses in the method's own check against measurements, were quenched with the direct forces. The optical permittivity is from r²SCAN in VASP.", "check_against_measurements": {"summary": "This method failed its check, against 20 barriers for holes by photoemission on MoS₂ and WS₂ of one or more layers. A change of insulator was 1.31 eV off (root mean square), where 0.5 was allowed and predicting no change gives 1.28. The values were 1.0 eV off, and the worst, one each of TiO₂ and ZnO, 2.5 eV. Three changes of channel on silica were 0.95 eV off, against 0.57. Six conduction edges by internal photoemission were from 0.4 eV too low to 1.4 eV too high. These figures are from before hydrogen was tethered to the anions in the melt. The channel's gap, which the barrier for electrons subtracts, is unchecked, as are the density, the permittivity and the bonds.", "properties": {}}, "caveats": ["A stack has a gap if r²SCAN gives it over 0.3 eV at its one k-point. The others are averaged in, and the mean is unsound if they are the majority.", "By our own rule, a cell is partly crystallised if its cations' strongest Bragg peak is over half a perfect crystal's. Glassy ones have 0.15 to 0.4 of it, and some lie between.", "The hybrid's gaps of these glasses can miss those of real films by about 2 eV either way. Silica's is 9.9 eV against a measured 8.9 (Afanas'ev and Stesmans, 2000).", "The quick quench leaves defects in some films, such as molecules of water, or silicon with under four anions."], "caution": "Some of these results are doubtful; see the notes after them.", "percent_of_stacks_with_a_gap": 92.857, "channel_gap_ev": 1.763, "values": {"electron_barrier_ev": 0.087, "hole_barrier_ev": 4.032, "insulator_gap_ev": 5.881, "density_g_cm3": 3.511, "optical_permittivity": 3.348}, "standard_errors_of_sampling": {"electron_barrier_ev": 0.093, "hole_barrier_ev": 0.09, "insulator_gap_ev": 0.076, "density_g_cm3": 0.07, "optical_permittivity": 0.053}, "standard_deviation_between_stacks_ev": 0.275, "with_the_glass_edges_from": {"r2scan": {"electron_barrier_ev": -0.686, "hole_barrier_ev": 2.728}, "hse06": {"electron_barrier_ev": -0.335, "hole_barrier_ev": 3.485}, "dielectric_dependent_pbe0_at_rest": {"electron_barrier_ev": 0.187, "hole_barrier_ev": 4.169}}, "tests_of_the_structures": {"stacks": {"calculated": 16, "passed": 14, "polarised": 2}, "cells_of_the_glass": {"calculated": 6, "passed": 6}}, "estimate_for_four_sheets": {"how": "No such stack was calculated. Four free sheets' edges are placed by the potentials at their outermost sheet's atoms, in the monolayer's line-up. They are from a 6×6 k-mesh, which can widen the gap by about 0.1 eV.", "electron_barrier_ev": 0.203, "hole_barrier_ev": 4.089, "channel_gap_ev": 1.59}, "definitions": "The barrier for holes is the channel's valence edge less the insulator's, and that for electrons is the insulator's conduction edge less the channel's. By our own rule, the glass's valence edge passes over one filled level for every 20 anions, which in oxides usually puts it 0.2 to 0.7 eV under the highest, and with nitrogen can put it further. Its conduction edge passes over up to as many empty levels that are spread over fewer than ten atoms.", "notes_on_the_results": {"caveats": ["The barriers rest on the dipoles of the film's faces, which the potential and the assumed amount of hydrogen set, and the standard errors leave that out. The potential feels no long-range field, and nothing keeps a film unpolarised. So a stack's barriers are for the film's middle, between faces whose own can differ by up to 1 eV in the stacks that count. An insulator that is grown on a sheet may meet it quite differently, and its screening of the sheet's gap isn't included."]}, "run_times": ["r²SCAN and HSE06 on the channel in our DFT code, 2 runs (3 to 12 atoms): 24 to 45 s each on 16 vCPUs (AMD EPYC, Intel Xeon).", "melt and quench of the film with PET-MAD, 16 runs (138 atoms): 1,612 to 2,773 s each on 4 vCPUs (AMD EPYC).", "relaxation of the sheet on the film with PET-MAD and D3, 16 runs (174 atoms): 408 to 718 s each on 4 vCPUs (AMD EPYC).", "r²SCAN+rVV10 relaxation of the stack in our DFT code, 16 runs (174 atoms): 78 to 182 s each on 16 vCPUs (AMD EPYC).", "melt, quench and vibrations of the glass with PET-MAD, on its energy's gradient, 6 runs (108 atoms): 4,153 to 4,322 s each on 4 vCPUs (AMD EPYC).", "r²SCAN relaxation of the glass in our DFT code, 6 runs (108 atoms): 162 to 330 s each on 16 vCPUs (AMD EPYC, Intel Xeon).", "levels of the glass in our DFT code, once with HSE06 and twice with dielectric-dependent PBE0, 6 runs (108 atoms): 221 to 320 s each on 16 vCPUs (AMD EPYC, Intel Xeon)."]}